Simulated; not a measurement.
{"formula": "SrSnTa2O7", "space_group": "I-4m2", "property": "spin–orbit splittings at the band edges", "method": {"name": "r²SCAN with spin–orbit coupling", "program": "dft", "known_error": "In our tests on 11 semiconductors with no atom heavier than tellurium, r²SCAN's split-off energies were typically 5% under the measured ones (in Carrier and Wei, arXiv:cond-mat/0403409), while its gaps are usually too narrow, and its spin splittings have had only one test against measurement (Sakano et al., arXiv:1205.3005)."}, "notes": ["The bands, and so the gap, were made self-consistent with spin–orbit coupling, with no atom moved.", "Coordinates of k are in the reciprocal axes of the conventional cell."], "values": {"r²SCAN_gap_without_the_coupling_eV": 0.76, "r²SCAN_gap_with_the_coupling_eV": 0.74, "valence_top_at": "near k = (0.5, 0.5, 0.33)", "conduction_bottom_at": "Γ", "valence_spin_splitting_meV": 1, "valence_spin_splitting_coefficient_α_eV_Å": "under 0.05", "conduction_spin_splitting_meV": 0, "conduction_spin_splitting_coefficient_α_eV_Å": "under 0.05"}, "structure": {"cell": {"a": 3.952, "c": 20.946}, "sites": [["Sr", "2a", 0, 0, 0], ["Sn", "2c", 0, 0.5, 0.25], ["Ta", "4e", 0, 0, 0.4007], ["O", "2b", 0, 0, 0.5], ["O", "4e", 0, 0, 0.3099], ["O", "4f", 0, 0.5, 0.0915], ["O", "4f", 0, 0.5, 0.5879]], "relaxed_in": "r²SCAN", "starting_structure": "a calculated one from the Alexandria database"}, "ground_state": {"method": "r²SCAN", "program": "dft", "energy_above_hull_meV_per_atom": 126, "magnetic_order": "none"}, "notes_on_the_results": {"notes": ["Without the coupling, neither edge is a threefold level that lies clear of the other bands, so no split-off energy is given.", "Spins at the valence edge: the band's two branches lie within 1 meV of each other. Near the zone-boundary point k = (0.5, 0.5, 0) they have no splitting that is linear in k, or one with a coefficient under 0.05 eV Å. The fit gives about 0.046, which is too small to be resolved here.", "Spins at the conduction edge: the band's two branches lie within 1 meV of each other. Near Γ they have no splitting that is linear in k, or one with a coefficient under 0.05 eV Å. The fit gives about 0.043, which is too small to be resolved here.", "The remaining notes are on the crystal's structure and ground state.", "At its size, the gap in r²SCAN is typically 20 to 40% too narrow, by our tests, and can be under half the real one."]}, "run_times": {"this_property": ["r²SCAN+SOC single point with band energies (11 atoms, 100 k-points, with a search for the band edges over many further k-points): 19 s on 16 vCPUs (AMD EPYC)."]}}